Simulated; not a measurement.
{"formula": "AuTa2S4", "space_group": "Imm2", "property": "optical response and colour of a metal", "method": {"name": "r²SCAN", "program": "dft", "known_error": "In our tests on 21 metals, its reflectance near 633 nm missed the measured one by 4 percentage points in the median, but by 19 to 28 in copper, TiN and AuAl₂, and in an earlier test by 38 in VN."}, "notes": ["The spectrum is that of independent particles, without local fields or spin–orbit coupling. The free electrons' damping isn't calculated, but taken as 0.1 eV. The transitions between bands are smeared by 0.1 eV, and their lifetimes, which would smooth peaks and dips, are left out.", "A reflectance is a flat surface's at normal incidence, and the colour is that of its mirror reflection in daylight. They and ε are means over polarisations. The film is free-standing and has that mean ε, and the sunlight is AM1.5G. The sphere is far smaller than the wavelength, and a value for a range is a mean over photon energy. The dip is the lowest clear local minimum from 390 to 750 nm, and its place is only rough.", "The lowest plasmon is taken as the first energy at which ε₁ rises through zero with an ε₂ under 2, or under 5 if that zero is sharp. The strongest peak of energy loss can lie far higher."], "values": {"unscreened_plasma_energy_of_free_electrons_eV": 2.5, "least_unscreened_plasma_energy_over_polarisations_eV": 2.02, "polarisation_of_plasmon_and_onset": "along c", "lowest_plasmon_eV": 0.86, "interband_onset_eV": 1.62, "width_of_clear_window_above_plasmon_eV": 0.76, "reflectance_percent": {"450 nm": 29, "550 nm": 27, "633 nm": 31, "650 nm": 32}, "permittivity_at_633_nm": {"ε1": 8.5, "ε2": 6.5}, "dip_in_reflectance": {"wavelength_nm": 510, "reflectance_percent": 25}, "interband_ε2": {"0.5 eV": 0.69, "0.75 eV": 0.13, "1 eV": 0.04, "1.25 eV": 0.08, "1.5 eV": 0.11, "2 eV": 6.1, "3 eV": 6.1, "5 eV": 9.0}, "colour_CIELAB": {"L*": 60, "a*": 7, "b*": -1, "C*": 7}, "sunlight_absorbed_by_an_opaque_piece_percent": 71, "daylight_through_a_10_nm_film_percent": 57, "width_of_hyperbolic_range_eV": 0.05, "absorption_of_a_small_sphere_in_water_um2_per_um3": {"400 to 700 nm": 7.0, "700 to 1350 nm": 0.91}, "mean_interband_ε2_from_800_to_2500_nm": 0.15}, "structure": {"cell": {"a": 3.353, "b": 15.282, "c": 5.821}, "sites": [["Au", "2a", 0, 0, 0], ["Ta", "4d", 0, 0.2497, 0.3318], ["S", "4d", 0, 0.1496, -0.0018], ["S", "4d", 0, 0.3494, -0.001]], "relaxed_in": "r²SCAN", "starting_structure": "a calculated one, made by putting other elements into a structure from the Materials Project or the Crystallography Open Database and relaxing it with the learned potential PET-OMat"}, "ground_state": {"method": "r²SCAN", "program": "dft", "energy_above_hull_meV_per_atom": 21, "magnetic_order": "none"}, "notes_on_the_results": {"notes": ["The free electrons' plasma energy is 2.50 eV (2.7 along a, 2.0 along b and 2.7 along c). The plasmon is given for light polarised along c, where the crystal conducts best. With the transitions between bands, the lowest plasmon lies at 0.86 eV, where that polarisation's ε₁ rises through zero and ε₂, with the free electrons' part, is 1.2. By axis, the lowest plasmons are: 0.86 eV along a, 0.69 eV along b and 0.86 eV along c.", "Up to 8 eV, the mean ε₂ of the transitions between bands has local peaks of 6.8 at 1.9 eV, 9.2 at 3.9 eV and 12 at 5.4 eV. For light polarised along c, the ε₂ of the transitions between bands first reaches 1 at 1.62 eV. It stays under 1 from the plasmon up to 1.62 eV, which is a clear window of 0.76 eV.", "At 633 nm, depending on the polarisation, it reflects 35% along a, 26% along b and 32% along c, a contrast of 9 points.", "Between 0.5 and 5 eV, a small sphere of it in water absorbs with its most prominent peak at 0.75 eV, where its cross-section for each volume is 31 μm² per μm³ and ε is −3.4 + 1.8i for the polarisation that absorbs most. The sphere's plasmon needs ε₁ near −3.5 and a small ε₂.", "From 0.75 eV to 0.80 eV the crystal is hyperbolic: ε₁ is negative for one polarisation and positive for another, and in both larger in size than ε₂. The loss matters least at 0.77 eV, where ε is −2.7 + 1.6i along a, 1.8 + 1.1i along b and −2.6 + 1.7i along c. Its lower end is set by the positive ε₁, and just beyond it ε is 1.2 + 1.2i along b. Its upper end is set by the negative ε₁, and just beyond it ε is −1.3 + 1.4i along a."]}, "run_times": {"this_property": ["r²SCAN single point with independent-particle optics (7 atoms, 400 k-points, 88 bands, k·p interpolation between the k-points): 81 s on 4 vCPUs (AMD EPYC)."]}}